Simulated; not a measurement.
{"formula": "ZnBeTe2", "space_group": "Pmn2_1", "property": "Pockels effect", "method": {"name": "r²SCAN perturbation theory for χ⁽²⁾, the Raman tensors and the Born charges, and r²SCAN+rVV10 finite displacements for the vibrations at Γ, in a clamped cell at 0 K and at low optical frequency", "program": "The DFT code, with our own scripts for combining those by Veithen, Gonze and Ghosez's formula", "known_error": "In our tests on ten bulk crystals with gaps over 1.5 eV in r²SCAN, a main entry was typically 16% from the measured one and 0.6 to 1.3 times it, but three or four times off against films of AlN and GaN, and other entries were rougher."}, "notes": ["r is in Voigt's notation, with x, y and z along a, b and c. Symmetry gives the entries that aren't listed, and all change sign in the inverted crystal.", "Each largest value is over all polarisations of the light and directions of the field. The field's sense, which isn't given, is the one that makes r positive, and its parts' signs follow that.", "A field E changes the refractive index n by −n³rE/2.", "The values leave out spin–orbit coupling.", "The remaining notes are on the crystal's structure and ground state.", "The gap in r²SCAN+rVV10 is typically 20 to 30% too narrow, by our tests.", "With spin–orbit coupling a gap in r²SCAN+rVV10 is usually too narrow, so it needn't be nearer the real one than the gap without."], "values": {"largest_r_pm_per_V": 2.11, "largest_n3r_pm_per_V": 41.7, "largest_n3r_over_the_permittivity_along_the_field_pm_per_V": 4.47, "of_the_largest_r": {"light_polarised": "along c", "field": "along c", "electrons_part_pm_per_V": 2.44, "ions_part_pm_per_V": -0.33, "clamped_permittivity_along_the_field": 9.33, "vibrations_that_give_most": [{"frequency_cm-1": 424, "part_pm_per_V": -0.37, "kinetic_energy": "94% on Be"}, {"frequency_cm-1": 82, "part_pm_per_V": 0.26, "kinetic_energy": "79% on Te and 18% on Zn"}, {"frequency_cm-1": 193, "part_pm_per_V": -0.11, "kinetic_energy": "62% on Zn and 38% on Te"}]}, "r_pm_per_V": {"r33": -2.11, "r23": 0.81, "r13": 0.76, "r42": 0.72, "r51": 0.66}, "electrons_parts_pm_per_V": {"r33": -2.44, "r23": 0.75, "r13": 0.72, "r42": 0.76, "r51": 0.71}, "ions_parts_pm_per_V": {"r33": 0.33, "r23": 0.06, "r13": 0.04, "r42": -0.04, "r51": -0.04}, "refractive_indices_for_light_polarised": {"along a": 2.681, "along b": 2.715, "along c": 2.703}}, "structure": {"cell": {"a": 4.121, "b": 7.19, "c": 6.796}, "sites": [["Zn", "2a", 0, 0.0901, 0], ["Be", "2a", 0, 0.4222, 0.4972], ["Te", "2a", 0, 0.1013, 0.3837], ["Te", "2a", 0, 0.4316, 0.8623]], "relaxed_in": "r²SCAN+rVV10", "starting_structure": "a calculated one from the Alexandria database"}, "ground_state": {"method": "r²SCAN+rVV10", "program": "dft", "energy_above_hull_meV_per_atom": 24, "magnetic_order": "none"}, "notes_on_the_results": {"notes": ["The electrons' response keeps r²SCAN's own gap, which is about 2.2 eV on its k-mesh, though a mesh can miss the band edges. The cell is clamped, as above its acoustic resonances, so the part that a piezoelectric strain adds is left out.", "The product n³r is largest for about the same light and field as r.", "The ratio of n³r to the clamped permittivity along the field is largest for about the same light and field as r."]}, "run_times": {"this_property": ["r²SCAN DFPT Raman tensors and χ⁽²⁾ with their ground state (8 atoms, 96 k-points, 360-point k-mesh for the density and further k-points of its own for the field's response): 5.4 min on 16 vCPUs (AMD EPYC).", "r²SCAN+rVV10 finite-difference Γ-point phonons with their ground state (8 atoms, 72 k-points): 53 s on 16 vCPUs (AMD EPYC).", "r²SCAN DFPT permittivity and Born charges with their ground state (8 atoms, 72 k-points, further k-points of its own for the field's response): 33 s on 16 vCPUs (AMD EPYC).", "Together these used 1.8 vCPU-hours."]}}